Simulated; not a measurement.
{"material": "amorphous Hf₀.₈Sc₀.₂O₁.₉ on InGaSb₂", "family": "amorphous insulators on silicon, germanium and other cubic channels", "design": {"channel": "InGaSb2", "host": "Hf", "guest": "Sc", "share": 0.2, "nitrogen": 0}, "what": "band alignment of amorphous Hf₀.₈Sc₀.₂O₁.₉ and InGaSb₂(001), as the mean of 10 stacks", "method": "A stack is periodic, with two abrupt interfaces on InGaSb₂(001), and has no native oxide, interlayer, hydrogen or fixed charge. Both of the channel's faces end in Ga and In. The insulator has just enough extra anions to take the electrons of the faces' cut bonds. The channel is an unstrained, ordered cell of eight atoms, and not a random alloy. The insulator was melted and quenched between the faces by the learned potential PET-MAD, with every mass set to 25 u, under restraints that keep the channel whole, its back bonds free of anions, the anions apart and the film unpolarised. Then r²SCAN relaxed it for up to about eight steps at one k-point, with the channel's inner planes held, and lined up the two sides by the potentials at their atoms. The insulator's edges are medians over 6 cells of the glass alone, which PET-MAD quenched and r²SCAN relaxed. They are from PBE0 with 1/ε∞ of exact exchange, in one snapshot of PET-MAD's zero-point and 300 K vibrations. The channel's edges are HSE06's at r²SCAN's lattice, with the valence edge raised as spin–orbit coupling raises r²SCAN's. The code is our DFT code, but for the channel's lattice and spin–orbit shift and the glass's ε∞, which are VASP's. The optical permittivity is from r²SCAN in VASP.", "check_against_measurements": {"summary": "This method failed its check, against internal photoemission from one group on 12 channels and photoemission from seven groups on silicon. Between channels, a change in the insulator's conduction edge over the channel's valence edge was 0.68 eV off (root mean square), where 0.5 was allowed and predicting no change gives 0.70. A change of insulator was 0.69 eV off for electrons, against 0.64, and 0.87 for holes, against 0.92. Without silica, both were about twice as far off as predicting no change. Against internal photoemission, the conduction edges of insulators other than silica lay 0.5 eV too low on silicon, on average, and 0.5 eV too high on germanium. Barriers for holes were 0.7 eV too high on average, and Al₂O₃'s and HfO₂'s on silicon 0.9 to 2.3 eV too high. Nine of the alloy channels weren't compared, SiGe among them. The channel's gap, which the barrier for electrons subtracts, is unchecked, as are the density, the permittivity and the bonds.", "properties": {}}, "caveats": ["The potential feels no long-range field, and it sets where the ions near the interface end up, and so the interface's dipole. Melting eight pairs again in r²SCAN moved their mean barriers by up to 0.7 eV, and the standard errors leave that out.", "A stack has a gap if r²SCAN gives it over 0.3 eV at its one k-point. The others are averaged in, and the mean is unsound if they are the majority.", "By our own rule, a cell is partly crystallised if its cations' strongest Bragg peak is over half a perfect crystal's. Glassy ones have 0.15 to 0.4 of it, and some lie between.", "The hybrid's gaps of these glasses can miss those of real films by about 2 eV either way. Silica's is 9.9 eV against a measured 8.9 (Afanas'ev and Stesmans, 2000)."], "caution": "Some of these results are doubtful; see the notes after them.", "percent_of_stacks_with_a_gap": 100.0, "channel_gap_ev": 0.12, "values": {"electron_barrier_ev": 2.948, "hole_barrier_ev": 3.164, "insulator_gap_ev": 6.233, "density_g_cm3": 7.743, "optical_permittivity": 3.948}, "standard_errors_of_sampling": {"electron_barrier_ev": 0.089, "hole_barrier_ev": 0.095, "insulator_gap_ev": 0.119, "density_g_cm3": 0.139, "optical_permittivity": 0.07}, "standard_deviation_between_stacks_ev": 0.177, "with_the_glass_edges_from": {"r2scan": {"electron_barrier_ev": 2.302, "hole_barrier_ev": 2.224}, "hse06": {"electron_barrier_ev": 2.711, "hole_barrier_ev": 2.907}, "dielectric_dependent_pbe0_at_rest": {"electron_barrier_ev": 3.128, "hole_barrier_ev": 3.301}}, "partly_crystallised_but_counted_with_the_rest": {"stacks": "0 of 10", "cells_of_the_glass": "0 of 6"}, "definitions": "The barrier for holes is the channel's valence edge less the insulator's, and that for electrons is the insulator's conduction edge less the channel's. By our own rule, the glass's valence edge passes over one filled level for every 20 anions, which in oxides usually puts it 0.2 to 0.7 eV under the highest, and with nitrogen can put it further. Its conduction edge passes over up to as many empty levels that are spread over fewer than ten atoms.", "notes_on_the_results": {"caveats": ["The channel has next to no gap in this calculation, and any that the real one has would lower the barrier for electrons."]}, "run_times": ["r²SCAN and HSE06 on the channel's crystal in our DFT code (8 atoms): 296 s on 16 vCPUs (Intel Xeon).", "melt, quench and vibrations of the glass with PET-MAD, 6 runs (87 atoms): 2,039 to 2,196 s each on 4 vCPUs (AMD EPYC).", "r²SCAN relaxation of the glass in our DFT code, 6 runs (87 atoms): 123 to 295 s each on 16 vCPUs (AMD EPYC, Intel Xeon).", "levels of the glass in our DFT code, once with HSE06 and twice with dielectric-dependent PBE0, 6 runs (87 atoms): 292 to 955 s each on 16 vCPUs (AMD EPYC, Intel Xeon).", "melt and quench of the insulator on the channel with PET-MAD, 10 runs (274 atoms): 1,063 to 1,516 s each on 16 vCPUs (AMD EPYC, Intel Xeon).", "r²SCAN relaxation of the stack in our DFT code, 10 runs (274 atoms): 603 to 1,373 s each on 16 vCPUs (AMD EPYC, Intel Xeon)."]}